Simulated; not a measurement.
{"formula": "K3Fe2(PO4)3", "space_group": "C2/c", "property": "refractive index and optical absorption", "method": {"name": "r²SCAN+U by independent particles, moved to HSE06's gap, without excitons, local fields, phonons or spin–orbit coupling", "program": "dft", "known_error": "We have no test on magnets, and in our tests on 54 other crystals with direct gaps over 1.2 eV, it missed the refractive index measured below the gap by 3% on average."}, "notes": ["In a magnet one shift for all transitions is crude, and those within an ion's own shell, which colour many such crystals, are missing.", "The onsets share the error of HSE06's gap. In our tests on 44 magnetic insulators of 3d metals, HSE06 missed the measured gap, mostly an edge of absorption, by 0.7 eV on average, and was usually too wide.", "Coordinates of k are in the reciprocal axes of the conventional cell.", "The remaining notes are on the crystal's structure and ground state.", "In our tests on oxides, the gap in r²SCAN with a U missed measured ones by 0.5 eV on average, and was about as often too wide as too narrow.", "r²SCAN+U can choose the wrong magnetic order, or give one to a crystal that really has none."], "structure": {"cell": {"a": 16.321, "b": 9.472, "c": 16.752, "beta": 118.59}, "sites": [["K", "4c", 0.25, 0.25, 0], ["K", "4e", 0, 0.2268, 0.25], ["K", "8f", 0.078, 0.1083, 0.6807], ["K", "8f", 0.2065, 0.3644, 0.5822], ["Fe", "8f", 0.0317, 0.2567, 0.0333], ["Fe", "8f", 0.1792, 0.4868, 0.8247], ["P", "8f", 0.0143, 0.4746, 0.8776], ["P", "8f", 0.1259, 0.0251, 0.4812], ["P", "8f", 0.194, 0.2732, 0.1898], ["O", "8f", 0.023, 0.3605, 0.5832], ["O", "8f", 0.0426, 0.3873, 0.4322], ["O", "8f", 0.0638, 0.4848, 0.2167], ["O", "8f", 0.0744, 0.1285, 0.5132], ["O", "8f", 0.0964, 0.1274, 0.9877], ["O", "8f", 0.1009, 0.4137, 0.8759], ["O", "8f", 0.1113, 0.1751, 0.1703], ["O", "8f", 0.1098, 0.054, 0.3859], ["O", "8f", 0.1583, 0.3681, 0.105], ["O", "8f", 0.2198, 0.3122, 0.7994], ["O", "8f", 0.2305, 0.3555, 0.28], ["O", "8f", 0.2322, 0.0406, 0.5501]], "relaxed_in": "r²SCAN+U (U = 2.5 eV on Fe)", "starting_structure": "a calculated one from the Materials Project"}, "values": {"refractive_index_at_long_wavelengths": 1.67, "electronic_permittivity": 2.79, "refractive_index_at_589_nm": 1.71, "refractive_index_at_589_nm_by_polarisation": {"along b": 1.69, "at 24° from c": 1.7, "at 52° from a": 1.73}, "birefringence_at_long_wavelengths": 0.04, "birefringence_at_589_nm": 0.047, "abbe_number": 24, "onset_of_direct_absorption_at_1_per_μm_eV": 3.83, "onset_above_band_gap_eV": 0.01, "onset_of_direct_absorption_at_10_per_μm_eV": 4.16, "direct_absorption_at_589_nm_per_μm": 0, "efficiency_of_an_ideal_solar_cell_0.5_μm_thick_by_direct_absorption_percent": 0.2}, "ground_state": {"method": "r²SCAN+U", "program": "dft", "energy_above_hull_meV_per_atom": 0, "magnetic_order": "antiferromagnetic"}, "notes_on_the_results": {"notes": ["Every transition is moved up by 1.18 eV, which makes the least direct gap 3.83 eV, as in HSE06. That is also its band gap, to within 0.02 eV.", "The transition across r²SCAN+U's least direct gap, at the zone-boundary point k = (0.5, 0.5, 0), is weak: its Kane energy 2|p|²/m is 0.03 eV, as a mean over polarisations. That is summed over the 2 transitions within about 0.03 eV of the lowest. No transition at that point up to 3.0 eV higher has a mean Kane energy of 1 eV.", "Some polarisation reaches 1 per μm at 3.83 eV, and at 3.91 eV all of them do, a spread of 0.09 eV. The first polarisation lies at 28° from a and the last along b, 90° apart.", "Up to 11 eV, the mean ε₂, smoothed by 0.1 eV, has peaks of 1.6 at 4.4 eV, 1.4 at 5.3 eV and 1.4 at 6.1 eV."]}, "run_times": {"this_property": ["HSE06 single point with band energies (80 atoms, 3 k-points, bands at 5 k-points, spin-polarised): 3.2 min on 32 vCPUs (Intel Xeon).", "r²SCAN+U single point with independent-particle optics (80 atoms, 48 k-points, 572 bands, k·p interpolation between the k-points, spin-polarised): 16 min on 16 vCPUs (Intel Xeon).", "r²SCAN+U single point with independent-particle optics (80 atoms, 48 k-points, 1 k-point for the optics, 165 empty bands, spin-polarised): 23 min on 16 vCPUs (Intel Xeon).", "Together these used 12 vCPU-hours."]}}